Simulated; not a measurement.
{"formula": "HgSO4", "space_group": "Pmn2_1", "property": "Seebeck coefficient against doping and temperature", "of": {"carriers": "electrons"}, "method": {"name": "Boltzmann equation at a constant relaxation time, on r²SCAN's bands with spin–orbit coupling", "program": "The DFT code and BoltzTraP2 26.3.1", "known_error": "In our only tests with gaps over 1 eV in r²SCAN, on three oxides and TiCoSb, whose gaps reach 2.2 eV, it fell short of all 14 measured coefficients, typically by a third."}, "notes": ["BoltzTraP2 interpolated the bands from 410 k-points that symmetry leaves distinct, and misses further points near the edges by about 2 meV.", "Each mass is that of one parabolic band with as many electrons and the same conductivity or Seebeck coefficient.", "The values without an axis are for grains of all orientations side by side.", "While one sign of carrier conducts, the coefficient depends on how the relaxation time changes with energy, and not on its length. The second set of values has scattering in proportion to the density of states, which in doped crystals missed measurements by more, nearly always falling short, and sometimes had the wrong sign.", "The highest power factor is sought among the dopings of 10¹⁷ to 10²¹ per cm³ that give the coefficient the carriers' own sign, and leave the Fermi level within 0.5 eV of the gap.", "Doping only moves the Fermi level in the static crystal's bands, which is crude at 10²¹ per cm³. Phonon drag and polarons are left out, and whether the crystal can be so doped or so heated isn't calculated.", "The remaining notes are on the crystal's structure and ground state.", "The gap in r²SCAN is typically 20 to 30% too narrow, by our tests."], "caution": "Some of these results are doubtful; see the notes after them.", "values": {"net_doping_per_cm3": [1e+18, 1e+19, 1e+20, 1e+21], "seebeck_coefficient_microvolt_per_K": {"300 K": [-372, -184, -55, null], "600 K": [-462, -268, -103, null], "900 K": [-516, -320, -142, null]}, "seebeck_coefficient_with_scattering_by_density_of_states_microvolt_per_K": {"300 K": [-322, -143, -32, null], "600 K": [-412, -220, -66, null], "900 K": [-464, -269, -97, null]}, "seebeck_coefficient_by_axis_microvolt_per_K": {"a": {"300 K": [-372, -185, -55, null], "600 K": [-463, -269, -104, null], "900 K": [-518, -322, -144, null]}, "b": {"300 K": [-372, -184, -54, null], "600 K": [-462, -268, -102, null], "900 K": [-516, -319, -141, null]}, "c": {"300 K": [-372, -184, -54, null], "600 K": [-462, -267, -102, null], "900 K": [-515, -319, -141, null]}}, "conductivity_over_relaxation_time_1e18_per_ohm_m_s": {"300 K": [0.072, 0.72, 6.7, null], "600 K": [0.07, 0.69, 6.5, null], "900 K": [0.067, 0.67, 6.3, null]}, "conductivity_over_relaxation_time_by_axis_1e18_per_ohm_m_s": {"a": {"300 K": [0.092, 0.92, 8.6, null], "600 K": [0.089, 0.89, 8.4, null], "900 K": [0.086, 0.86, 8.2, null]}, "b": {"300 K": [0.061, 0.61, 5.6, null], "600 K": [0.059, 0.59, 5.5, null], "900 K": [0.057, 0.56, 5.3, null]}, "c": {"300 K": [0.063, 0.62, 5.8, null], "600 K": [0.06, 0.6, 5.6, null], "900 K": [0.058, 0.58, 5.4, null]}}, "fermi_level_above_the_conduction_band_bottom_eV": {"300 K": [-0.04, 0.03, 0.19, null], "600 K": [-0.15, -0.02, 0.18, null], "900 K": [-0.27, -0.09, 0.16, null]}, "conductivity_mass_in_electron_masses": {"300 K": [0.39, 0.39, 0.42, null], "600 K": [0.4, 0.41, 0.43, null], "900 K": [0.42, 0.42, 0.44, null]}, "seebeck_mass_in_electron_masses": {"300 K": [0.39, 0.39, 0.4, null], "600 K": [0.39, 0.39, 0.4, null], "900 K": [0.4, 0.4, 0.41, null]}, "highest_power_factor_over_relaxation_time_1e10_W_per_m_K2_s": {"300 K": 2.6, "600 K": 7.2, "900 K": 13}, "doping_at_that_power_factor_per_cm3": {"300 K": 2e+19, "600 K": 6e+19, "900 K": 1e+20}, "seebeck_coefficient_at_that_power_factor_microvolt_per_K": {"300 K": -131, "600 K": -136, "900 K": -137}, "gap_of_these_bands_eV": 1.93}, "structure": {"cell": {"a": 6.627, "b": 4.797, "c": 4.849}, "sites": [["Hg", "2a", 0, 0.1758, 0], ["S", "2a", 0, 0.6768, 0.4889], ["O", "2a", 0, 0.3734, 0.4345], ["O", "2a", 0, 0.7145, 0.7909], ["O", "4b", 0.1775, 0.8139, 0.3566]], "relaxed_in": "r²SCAN", "starting_structure": "a measured one from the Crystallography Open Database"}, "ground_state": {"method": "r²SCAN", "program": "dft", "energy_above_hull_meV_per_atom": 0, "magnetic_order": "none"}, "notes_on_the_results": {"notes": ["The bands have a gap of 1.93 eV, against a gap of 1.99 eV without spin–orbit coupling.", "Within 0.3 eV of their bottom, the conduction bands have minima at Γ (one valley).", "A null Seebeck coefficient at one doping is where the Fermi level would lie over 0.5 eV beyond the gap, which wasn't calculated."]}, "run_times": {"this_property": ["r²SCAN+SOC single point with band energies, 3 runs (12 atoms, 72 k-points): from 15 s (bands at 60 k-points) to 59 s (bands at 182 k-points) on 16 vCPUs (Intel Xeon), summing to 2.0 min.", "BoltzTraP2, band interpolation and Boltzmann transport (12 atoms, 16 bands, 410 irreducible k-points): 7 s on 4 vCPUs (AMD EPYC).", "BoltzTraP2, band interpolation and search for valleys (12 atoms, 16 bands, 410 irreducible k-points): 4 s on 4 vCPUs (AMD EPYC).", "Together these used 33 vCPU-minutes."]}}